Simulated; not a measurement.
{"formula": "TiOCl3", "space_group": "P2_1", "property": "effective masses", "method": {"name": "r²SCAN+rVV10 without spin–orbit coupling or phonons, as the bare bands' conductivity masses, averaged over each edge's carriers at 300 K", "program": "The DFT code and BoltzTraP2 26.3.1", "known_error": "We have no test on bands as narrow as its holes', whose masses depend strongly on the functional, and whose real carriers often hop as small polarons, while in our tests the electrons' masses of 12 semiconductors were 8% off HSE06's."}, "notes": ["A carrier's mass is the harmonic mean over directions.", "The distance to the next band is the least at one k-point, among the states within 0.1 eV of the edge.", "Values are capped at 50 mₑ. A heavier mass is only rough, and the interpolation's noise can make it far too light.", "Coordinates of k are in the reciprocal axes of the conventional cell.", "The remaining notes are on the crystal's structure and ground state.", "The gap of a halide in r²SCAN+rVV10 is typically 25 to 35% too narrow, by our tests."], "caution": "The crystal's structure or ground state is in some doubt; see the notes after the results.", "structure": {"cell": {"a": 3.74, "b": 14.394, "c": 9.02, "beta": 100.79}, "sites": [["Ti", "2a", -0.1409, 0, 0.2141], ["Ti", "2a", 0.5214, 0.534, 0.5194], ["O", "2a", -0.0431, 0.0334, 0.432], ["O", "2a", 0.6206, 0.5187, 0.7413], ["Cl", "2a", -0.2507, 0.0399, -0.0251], ["Cl", "2a", -0.1408, 0.847, 0.2168], ["Cl", "2a", 0.0358, 0.7719, 0.9355], ["Cl", "2a", 0.4573, 0.4109, 0.3757], ["Cl", "2a", 0.116, 0.7094, 0.7456], ["Cl", "2a", 0.4566, 0.665, 0.3932]], "relaxed_in": "r²SCAN+rVV10", "starting_structure": "a calculated one from the Alexandria database"}, "values": {"electron_mass_mₑ": 3.0, "electron_masses_by_direction_mₑ": {"along a": 1.1, "along b": 10, "normal to the ab plane": "over 50"}, "electron_density_of_states_mass_mₑ": 4.8, "effective_density_of_conduction_states_at_300_K_per_cm3": 2.7e+20, "conduction_bottom_at": "Γ", "distance_to_the_next_conduction_band_eV": 0.0, "hole_mass_mₑ": 19, "hole_masses_by_direction_mₑ": {"along a": 6.5, "along b": "over 50", "normal to the ab plane": "over 50"}, "hole_density_of_states_mass_mₑ": 18, "effective_density_of_valence_states_at_300_K_per_cm3": 1.9e+21, "valence_top_at": "zone-boundary point k = (0, 0, 0.5)", "distance_to_the_next_valence_band_eV": 0.0}, "ground_state": {"method": "r²SCAN+rVV10", "program": "dft", "energy_above_hull_meV_per_atom": 30, "magnetic_order": "none"}, "notes_on_the_results": {"notes": ["Electrons, whose edge lies at Γ: 1.11 mₑ along a, 10.0 along b and 110 normal to the ab plane, with a harmonic mean of 2.97. Their density-of-states mass, with all bands and valleys, is 4.81 mₑ. At the edge's own wavevector, the next band lies 0.07 eV higher. Among the states within 0.1 eV of the edge, that vertical distance falls to zero.", "The valence band comes within 0.02 eV of its top at Γ too.", "Holes, whose edge lies at the zone-boundary point k = (0, 0, 0.5): 6.54 mₑ along a, 180 along b and 340 normal to the ab plane, with a harmonic mean of 18.6. Their band comes within 0.02 eV of that edge at Γ, where the gap counts as direct. Their density-of-states mass, with all bands and valleys, is 17.6 mₑ. Two bands meet at the edge, to within 5 meV.", "The remaining notes are on the crystal's structure and ground state.", "The crystal's relaxation moved far from the starting structure."]}, "run_times": {"this_property": ["r²SCAN+rVV10 single point with band energies, 4 runs (20 atoms, 20 k-points): from 18 s (bands at 182 k-points) to 74 s (bands at 320 k-points) on 16 vCPUs, summing to 2.9 min.", "r²SCAN+rVV10 single point with band energies (20 atoms, 20 k-points, bands at 1 k-point): 18 s on 4 vCPUs (Intel Xeon).", "BoltzTraP2, band interpolation and Boltzmann transport (20 atoms, 9 bands, 204 irreducible k-points): 4 s on 4 vCPUs (Intel Xeon).", "Together these used 47 vCPU-minutes."]}}